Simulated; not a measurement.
{"formula": "KSnVTe4", "space_group": "Pm", "property": "relaxed structure and formation energy", "method": {"name": "r²SCAN+rVV10", "program": "dft"}, "notes": ["A learned potential took the relaxation's first steps, and DFT finished it. No distortion of lower symmetry was looked for, except any that an order of spins or orbitals brings, so the crystal may be unstable against one.", "The values with spin–orbit coupling rest on a further run, with no atom moved and the spins started along c. All the others leave it out.", "The hull is built from a list of measured and predicted phases of these elements, in the same method. Most of those were relaxed by a learned potential and then loosely by DFT, which in a few left the potential's cell as it was.", "In our tests the cohesive energies of 22 transition metals missed by 0.4 eV per atom on average, and a compound carries its elements' errors in proportion.", "A label such as Te1 counts that element's sites, in the structure's order.", "Our list of phases has no other structure of this formula, so none was compared.", "A non-collinear magnetic order, of which none was calculated, may be lower.", "Its gap is called direct or indirect in the zone of the magnetic cell, which is twice as large as the crystal's primitive cell and folds its bands.", "r²SCAN+rVV10 can choose the wrong magnetic order, or give one to a crystal that really has none."], "caution": "Some of these results are doubtful; see the notes after them.", "structure": {"cell": {"a": 7.236, "b": 3.946, "c": 8.849, "beta": 107.95}, "sites": [["K", "1a", 0, 0, 0], ["Sn", "1b", 0.3326, 0.5, 0.4913], ["V", "1a", 0.8366, 0, 0.4915], ["Te", "1a", 0.2161, 0, 0.6908], ["Te", "1a", 0.4568, 0, 0.2943], ["Te", "1b", 0.7452, 0.5, 0.6789], ["Te", "1b", 0.9212, 0.5, 0.301]], "relaxed_in": "r²SCAN+rVV10", "before_relaxation": {"source": "a calculated one, made by putting other elements into a structure from the Materials Project or the Crystallography Open Database and relaxing it with the learned potential PET-OMat", "space_group": "Pm", "cell": {"a": 7.189, "b": 4.144, "c": 8.878, "beta": 106.68}, "sites": [["K", "1a", 0, 0, 0], ["Sn", "1b", 0.3426, 0.5, 0.4913], ["V", "1a", 0.8411, 0, 0.4829], ["Te", "1a", 0.2087, 0, 0.6829], ["Te", "1a", 0.4702, 0, 0.2936], ["Te", "1b", 0.7615, 0.5, 0.668], ["Te", "1b", 0.9248, 0.5, 0.3027]]}}, "values": {"formation_energy_eV_per_atom": -0.554, "energy_above_hull_meV_per_atom": 80, "cohesive_energy_eV_per_atom": 3.32, "band_gap_eV": 0.13, "gap_is_direct": false, "least_direct_gap_eV": 0.2, "density_g_per_cm3": 4.97, "volume_Å3_per_atom": 34.33, "magnetic_order": "antiferromagnetic", "kind_of_order_is_decided_in_this_method": true, "net_moment_μB_per_formula_unit": 0.0, "formation_energy_with_spin_orbit_eV_per_atom": -0.551, "band_gap_with_spin_orbit_eV": 0.17, "dimensions_of_bonding": 3, "is_polar": true, "nearest_neighbours_Å": {"V–Te": 2.76, "Sn–Te": 2.93, "K–Te": 3.48}, "neighbours": {"K": "6 Te at 3.48 to 3.54 Å [distorted KTe₆ trigonal prism]", "Sn": "6 Te (1 at 2.93, 3 at 2.94 and 2 at 2.95 Å) [SnTe₆ octahedron, angles 84 to 96°]", "V": "6 Te (1 at 2.76, 1 at 2.77 and 4 at 2.78 Å) [VTe₆ octahedron]", "Te1 and Te2": "1 V at 2.76 to 2.77 Å, 2 Sn at 2.94 to 2.95 Å and 1 K at 3.52 to 3.54 Å", "Te3 and Te4": "2 V at 2.78 Å, 1 Sn at 2.93 to 2.94 Å and 2 K at 3.48 to 3.50 Å"}, "shortest_distances_of_other_pairs_Å": {"K–K": 3.95, "Sn–Sn": 3.95, "V–V": 3.95}, "lowest_mixture_of_other_formulas": [{"formula": "VTe2", "space_group": "Pa-3", "share_of_atoms": 0.429, "formation_energy_eV_per_atom": -0.547, "structure_is_by_analogy": true}, {"formula": "K2SnTe3", "space_group": "Cmce", "share_of_atoms": 0.429, "formation_energy_eV_per_atom": -0.839, "structure_is_from": "the Materials Project"}, {"formula": "SnTe", "space_group": "Fm-3m", "share_of_atoms": 0.143, "formation_energy_eV_per_atom": -0.283, "structure_is_from": "the Materials Project"}], "energy_above_that_mixture_meV_per_atom": 80}, "notes_on_the_results": {"notes": ["Through its 6 Te, Sn shares edges with 2 Sn and 4 V. Through its 6 Te, V shares edges with 4 Sn and 2 V. That count leaves out K.", "The formation energy is relative to bcc K, grey Sn, bcc V and trigonal Te.", "Spin–orbit coupling changes the gap by at most a third, and on average narrows the direct gaps by under a third of the least one, so the bands are taken not to be inverted by it.", "Calculated moments can open a gap as narrow as this crystal's in one that is really a metal, as r²SCAN's do in TaSe₂, though a real gap may also be wider."], "on_the_method": {"known_error": "On compounds with a large volume per atom in our tests, it missed measured formation enthalpies by 0.06 eV per atom and volumes by 1.7% on average. Its competing phases and elements may have used any of our builds. Put on one zero, their energies agreed within 0.13 meV per atom in nine of ten, but about one magnetic run in fifty ended in another state."}}, "run_times": {"relaxation_and_ground_state": ["r²SCAN+rVV10 single point, 2 runs (7 atoms): 24 s (144 k-points, light settings) and 51 s (36 k-points, spin-polarised) on 4 vCPUs (Intel Xeon).", "r²SCAN+rVV10 single point, 15 runs (spin-polarised): from 12 s (7 atoms, 150 k-points, light settings) to 1.9 min (14 atoms, 200 k-points) on 16 vCPUs (Intel Xeon), summing to 6.4 min.", "r²SCAN+rVV10 relaxation, 2 runs (spin-polarised): 29 s (14 atoms, 48 k-points, 4 steps) and 52 s (7 atoms, 144 k-points, 7 steps) on 16 vCPUs (Intel Xeon).", "r²SCAN+rVV10 single point with band energies, 5 runs (14 atoms, spin-polarised): from 39 s (30 k-points, bands at 13 k-points) to 2.7 min (200 k-points, bands at 93 k-points) on 16 vCPUs (Intel Xeon), summing to 6.8 min.", "r²SCAN+rVV10+SOC single point with band energies, 2 runs (14 atoms, 30 k-points): 59 s (bands at 13 k-points) and 64 s (with a search for the band edges over many further k-points) on 16 vCPUs (Intel Xeon).", "Together these used 4.5 vCPU-hours."]}}